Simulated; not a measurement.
{"formula": "SmO(OH)", "space_group": "P2_1/m", "property": "refractive index and optical absorption", "method": {"name": "r²SCAN by independent particles, moved to HSE06's gap, without excitons, local fields, phonons or spin–orbit coupling", "program": "our DFT code", "known_error": "We have no test with 4f electrons held in the core, and in our tests on 54 other crystals with direct gaps over 1.2 eV, it missed the refractive index measured below the gap by 3% on average."}, "notes": ["The 4f electrons of Sm are held in the core, so every transition from or to them is missing, and the real crystal can absorb light below these onsets.", "The remaining notes are on the crystal's structure and ground state.", "Sm is calculated as trivalent, with its 4f electrons held in the core, so their moment and levels are left out. Its PAW file is pslibrary's, regenerated with an added f projector that was set by agreement with VASP.", "Sm's empty 4f level may really lie below the conduction band, and narrow the gap.", "The gap in r²SCAN is usually too narrow, unless a real 4f level lies inside it."], "values": {"refractive_index_at_long_wavelengths": 1.85, "electronic_permittivity": 3.44, "refractive_index_at_589_nm": 1.88, "refractive_index_at_589_nm_by_polarisation": {"perpendicular to the ab plane": 1.84, "along b": 1.9, "along a": 1.9}, "birefringence_at_long_wavelengths": 0.054, "birefringence_at_589_nm": 0.056, "abbe_number": 47, "onset_of_direct_absorption_at_1_per_μm_eV": 5.99, "onset_above_band_gap_eV": 0.51, "onset_of_direct_absorption_at_10_per_μm_eV": 6.3, "direct_absorption_at_589_nm_per_μm": 0, "efficiency_of_an_ideal_solar_cell_0.5_μm_thick_by_direct_absorption_percent": 0.0}, "structure": {"cell": {"a": 4.376, "b": 3.759, "c": 6.148, "beta": 108.68}, "sites": [["Sm", "2e", 0.1667, 0.25, 0.3095], ["O", "2e", 0.7362, 0.25, 0.4542], ["O", "2e", 0.7469, 0.25, 0.9388], ["H", "2e", 0.5219, 0.25, 0.9258]], "relaxed_in": "r²SCAN", "starting_structure": "a calculated one from the Materials Project"}, "ground_state": {"method": "r²SCAN", "program": "our DFT code", "energy_above_hull_meV_per_atom": 0, "magnetic_order_without_4f_moments": "none"}, "notes_on_the_results": {"notes": ["Every transition is moved up by 0.98 eV, which makes the least direct gap 5.58 eV, as in HSE06. The band gap in HSE06 is 5.47 eV, and without phonons nothing is absorbed between the two.", "The transition across r²SCAN's least direct gap, at Γ, is weak: its Kane energy 2|p|²/m is 0.68 eV, as a mean over polarisations. The first transition at that point whose mean Kane energy is 1 eV or more lies 0.43 eV higher.", "Direct absorption that is under 1 per μm, but can still matter in a thick piece, begins at the least direct gap of 5.58 eV.", "Some polarisation reaches 1 per μm at 5.61 eV, and at 6.29 eV all of them do, a spread of 0.68 eV. The first polarisation lies along a and the last perpendicular to the ab plane, 89° apart.", "Up to 13 eV, the mean ε₂, smoothed by 0.1 eV, has peaks of 4.7 at 9.2 eV, 5.7 at 10.3 eV and 6.1 at 11.3 eV.", "The onsets share the error of HSE06's gap. In our tests on crystals other than halides to which it gave 4 to 6 eV, HSE06 missed 14 measured band gaps by 0.4 eV on average, nearly always too narrow, and 28 edges of absorption by as much, either way."]}, "run_times": {"this_property": ["Our DFT code, HSE06 single point with band energies (8 atoms, 75 k-points, bands at 1 k-point): 16 s on 16 vCPUs (AMD EPYC).", "Our DFT code, r²SCAN single point with independent-particle optics (8 atoms, 200 k-points, 100-point k-mesh for the optics, 57 bands, k·p interpolation between the k-points): 45 s on 4 vCPUs (Intel Xeon).", "Our DFT code, r²SCAN single point with independent-particle optics (8 atoms, 200 k-points, 1 k-point for the optics, 25 empty bands): 19 s on 4 vCPUs (Intel Xeon).", "Together these used 8.5 vCPU-minutes."]}}